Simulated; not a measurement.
{"formula": "TiNi9Al2", "space_group": "P4/mmm", "property": "orbital make-up of the electronic states", "method": {"name": "r²SCAN, with Löwdin's projections of the states", "program": "our DFT code", "known_error": "In our tests on 61 crystals, our DFT code and VASP agreed within 0.05 eV on a centre and 1 point on a share nine times in ten, but another choice of orbitals often changes a share by 10 to 60% of itself, and typically moves a centre by 0.1 eV, or by 0.3 for an early metal's d and 0.7 for a metal's p."}, "notes": ["Our DFT code projects the states on free atoms' orbitals, made orthogonal by Löwdin's method, and our own script averages over energy, so counts and shares are approximate.", "A shell's centre is the mean energy of the middle 80% of its filled states, over all its element's atoms, and its marks are the means around their 10% and 90% points. Its count includes its share of the bonds, so a formally empty shell has one too.", "Energies are from the Fermi level, and states are counted down to −12 eV, or −17 for Ti 3d and Al 3p. A shell may have gaps between its marks, so its centre is a mean and needn't be a level. Weight in a distant band can pull a mark far out, and the centre too.", "Densities of states are of both spins, and are converged to about 5%, except beside narrow peaks and in dips. Those at the Fermi level are averaged over about 0.1 eV, so beside a steep edge they take in its tail.", "The rest of the states lies in shells that aren't named, such as most elements' outer s, or in no orbital, as between the atoms. Most metals' empty p shells aren't projected on, so their neighbours' counts and shares take in part of that weight."], "caution": "The crystal's structure or ground state is in some doubt; see the notes after the results.", "structure": {"cell": {"a": 3.547, "c": 10.573}, "sites": [["Ti", "1a", 0, 0, 0], ["Ni", "1c", 0.5, 0.5, 0], ["Ni", "2e", 0, 0.5, 0.5], ["Ni", "2h", 0.5, 0.5, 0.335], ["Ni", "4i", 0, 0.5, 0.1693], ["Al", "2g", 0, 0, 0.3358]], "relaxed_in": "r²SCAN", "starting_structure": "a calculated one from the Alexandria database"}, "values": {"filled_shells": {"Ti 3d": {"electrons_per_atom": 3.0, "centre_eV": -2.74, "lower_mark_eV": -4.6, "upper_mark_eV": -0.8}, "Ni 3d": {"electrons_per_atom": 8.9, "centre_eV": -2.09, "lower_mark_eV": -3.8, "upper_mark_eV": -0.7}, "Al 3p": {"electrons_per_atom": 2.4, "centre_eV": -4.35, "lower_mark_eV": -7.3, "upper_mark_eV": -1.7}}, "states_at_the_fermi_level_per_eV_per_atom": 0.61, "mean_states_per_eV_per_atom_in_ranges_from_the_fermi_level": {"−1.5 to 0 eV": 1.75, "−0.3 to 0 eV": 0.58, "0 to 0.3 eV": 0.5, "0 to 1.5 eV": 0.52}, "shares_at_the_fermi_level_percent": {"Ni 3d": 87, "Ti 3d": 3, "Al 3p": 3, "the rest": 7}, "states_at_the_fermi_level_per_eV_per_atom_of_its_element": {"Ti 3d": 0.23, "Ni 3d": 0.71, "Al 3p": 0.095}}, "ground_state": {"method": "r²SCAN", "program": "our DFT code", "energy_above_hull_meV_per_atom": 0, "magnetic_order": "ferromagnetic", "kind_of_order_is_decided_in_this_method": false}, "notes_on_the_results": {"notes": ["Within 1.5 eV of the Fermi level the density of states, per eV and atom and averaged over about 0.1 eV, is highest (2.79) at −1.40 eV. Within 1.5 eV of the Fermi level it is lowest (0.22) at +0.45 eV.", "The remaining notes are on the crystal's structure and ground state.", "The magnetic order is undecided, since the lowest states are too close to rank with confidence. DFT often gives a metal weak moments that the real one lacks, so this one's may not be real."]}, "run_times": {"this_property": ["Our DFT code, r²SCAN single point with density of states (12 atoms, 400 k-points, 2,527-point k-mesh for the density of states, spin-polarised): 54 s on 16 vCPUs (AMD EPYC)."]}}